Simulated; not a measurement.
{"formula": "Na2Te", "space_group": "Fm-3m", "property": "Seebeck coefficient against doping and temperature", "of": {"carriers": "electrons"}, "method": {"name": "Boltzmann equation at a constant relaxation time, on HSE06's bands with spin–orbit coupling, as our own script fitted them to its levels and r²SCAN's", "program": "The DFT code and BoltzTraP2 26.3.1", "known_error": "In our only tests with gaps over 1 eV in r²SCAN, on three oxides and TiCoSb, whose gaps reach 2.2 eV, it fell short of all 14 measured coefficients, typically by a third."}, "notes": ["BoltzTraP2 interpolated the bands from 62 k-points that symmetry leaves distinct, and misses further points near the edges by about 1 meV.", "Each mass is that of one parabolic band with as many electrons and the same conductivity or Seebeck coefficient.", "While one sign of carrier conducts, the coefficient depends on how the relaxation time changes with energy, and not on its length. The second set of values has scattering in proportion to the density of states, which in doped crystals missed measurements by more, nearly always falling short, and sometimes had the wrong sign.", "The highest power factor is sought among the dopings of 10¹⁷ to 10²¹ per cm³ that give the coefficient the carriers' own sign, and leave the Fermi level within 0.5 eV of the gap.", "Doping only moves the Fermi level in the static crystal's bands, which is crude at 10²¹ per cm³. Phonon drag and polarons are left out, and whether the crystal can be so doped or so heated isn't calculated.", "The remaining notes are on the crystal's structure and ground state.", "The gap in r²SCAN+rVV10 is typically 20 to 30% too narrow, by our tests.", "With spin–orbit coupling a gap in r²SCAN+rVV10 is usually too narrow, so it needn't be nearer the real one than the gap without."], "caution": "Some of these results are doubtful; see the notes after them.", "structure": {"cell": {"a": 7.24}, "sites": [["Na", "8c", 0.25, 0.25, 0.25], ["Te", "4a", 0, 0, 0]], "relaxed_in": "r²SCAN+rVV10", "starting_structure": "a measured one from the Crystallography Open Database"}, "values": {"net_doping_per_cm3": [1e+18, 1e+19, 1e+20, 1e+21], "seebeck_coefficient_microvolt_per_K": {"300 K": [-306, -130, -34, null], "600 K": [-396, -206, -68, null], "900 K": [-450, -257, -98, null]}, "seebeck_coefficient_with_scattering_by_density_of_states_microvolt_per_K": {"300 K": [-256, -93, -16, null], "600 K": [-344, -159, -35, null], "900 K": [-396, -204, -54, null]}, "conductivity_over_relaxation_time_1e18_per_ohm_m_s": {"300 K": [0.12, 1.2, 9.8, null], "600 K": [0.11, 1.1, 9.7, null], "900 K": [0.11, 1.1, 9.4, null]}, "fermi_level_above_the_conduction_band_bottom_eV": {"300 K": [-0.02, 0.06, 0.31, null], "600 K": [-0.11, 0.03, 0.3, null], "900 K": [-0.21, -0.02, 0.28, null]}, "conductivity_mass_in_electron_masses": {"300 K": [0.24, 0.24, 0.29, null], "600 K": [0.25, 0.25, 0.29, null], "900 K": [0.26, 0.27, 0.3, null]}, "seebeck_mass_in_electron_masses": {"300 K": [0.23, 0.23, 0.25, null], "600 K": [0.23, 0.24, 0.25, null], "900 K": [0.24, 0.24, 0.25, null]}, "highest_power_factor_over_relaxation_time_1e10_W_per_m_K2_s": {"300 K": 1.9, "600 K": 5.4, "900 K": 9.6}, "doping_at_that_power_factor_per_cm3": {"300 K": 1e+19, "600 K": 3e+19, "900 K": 5e+19}, "seebeck_coefficient_at_that_power_factor_microvolt_per_K": {"300 K": -130, "600 K": -136, "900 K": -136}, "gap_of_these_bands_eV": 2.67}, "ground_state": {"method": "r²SCAN+rVV10", "program": "dft", "energy_above_hull_meV_per_atom": 0, "magnetic_order": "none"}, "notes_on_the_results": {"notes": ["The bands are r²SCAN's, corrected by a fit to HSE06's own levels at 56 k-points. Near the edges the fit misses a point that is left out of it by about 1 meV, on average.", "The bands have a gap of 2.67 eV, against a gap of 2.48 eV in r²SCAN with spin–orbit coupling.", "Within 0.3 eV of their bottom, the conduction bands have minima at Γ (one valley).", "A null Seebeck coefficient at one doping is where the Fermi level would lie over 0.5 eV beyond the gap, which wasn't calculated.", "The remaining notes are on the crystal's structure and ground state.", "Learned potentials relaxed some other structures of this formula and put them higher, and DFT didn't calculate them, so one may still be lower."]}, "run_times": {"this_property": ["r²SCAN single point, 2 runs (3 atoms): 2 s (5×5×5 k-mesh) and 3 s (432 k-points) on 4 vCPUs (AMD EPYC).", "r²SCAN single point with band energies, 2 runs (3 atoms, 5×5×5 k-mesh): 3 s (bands at 29 k-points) and 3 s (bands at 2 k-points) on 4 vCPUs (AMD EPYC).", "r²SCAN+SOC single point with band energies, 4 runs (3 atoms, 5×5×5 k-mesh): from 6 s (bands at 22 k-points) to 9 s (bands at 60 k-points) on 4 vCPUs, summing to 27 s.", "Gaussian-process model of a hybrid's correction to the bands, 3 runs: 1 s each on 4 vCPUs (AMD EPYC), summing to 3 s.", "HSE06+SOC single point with band energies, 2 runs (3 atoms, 4×4×4 k-mesh, light settings): 18 s (bands at 20 k-points) and 21 s (bands at 28 k-points) on 16 vCPUs (AMD EPYC).", "BoltzTraP2, band interpolation and Boltzmann transport (3 atoms, 4 bands, 62 irreducible k-points): 4 s on 4 vCPUs (AMD EPYC).", "BoltzTraP2, band interpolation and search for valleys (3 atoms, 4 bands, 62 irreducible k-points): 3 s on 4 vCPUs (AMD EPYC).", "Together these used 14 vCPU-minutes."]}}